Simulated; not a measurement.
{"formula": "Fe3Pd6Cu2", "space_group": "C2/m", "property": "Bader charges", "method": {"name": "r²SCAN, with Bader's analysis of the density", "program": "our DFT code", "known_error": "In our tests on over 100 crystals, our DFT code's and VASP's mean charges of an element differed by 0.01 e in the median, and by about 0.3 e at most, in perchlorates, where our DFT code's match a calculation with all the electrons."}, "notes": ["Sites are numbered by element in the order of the structure's list, and are given only where an element's atoms differ by 0.05 e or more.", "A Bader charge is not an oxidation state: in a salt it's usually smaller, and in an alloy it also counts how the atoms share the space.", "Our own script averages the atoms' charges, and gives any maximum of the density on a bond between two like atoms of a non-metal or metalloid to those atoms.", "Electrons between the atoms, as in an electride, count as an atom's unless the density has a maximum there.", "The remaining notes are on the crystal's structure and ground state.", "r²SCAN puts the magnetic metals Cr, Fe and Co too low in energy beside many of their compounds, so one that has been made can seem unstable, most of all where that element is among its competing phases.", "r²SCAN can give a metal moments that are too large, or that the real one lacks, and can choose the wrong order."], "structure": {"cell": {"a": 13.553, "b": 3.873, "c": 5.971, "beta": 105.67}, "sites": [["Fe", "2a", 0, 0, 0], ["Fe", "4i", 0.0931, 0, 0.4521], ["Pd", "4i", 0.1764, 0, 0.9092], ["Pd", "4i", 0.2778, 0, 0.3717], ["Pd", "4i", 0.4657, 0, 0.2656], ["Cu", "4i", 0.3594, 0, 0.8226]], "relaxed_in": "r²SCAN", "starting_structure": "a calculated one from the Alexandria database"}, "values": {"mean_charges_e": {"Fe": 0.65, "Pd": -0.37, "Cu": 0.12}, "charges_of_unlike_sites_e": {"Pd1": -0.29, "Pd2": -0.32, "Pd3": -0.49}, "mean_basin_volumes_Å3": {"Fe": 11.1, "Pd": 15.8, "Cu": 11.5}}, "ground_state": {"method": "r²SCAN", "program": "our DFT code", "energy_above_hull_meV_per_atom": 54, "magnetic_order": "ferromagnetic"}, "run_times": {"this_property": ["Our DFT code, r²SCAN single point with Bader charges (11 atoms, 588 k-points, spin-polarised): 74 s on 16 vCPUs (AMD EPYC)."]}}